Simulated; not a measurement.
{"formula": "Ba2HfTiO6", "space_group": "P4mm", "property": "point defect", "of": {"defect": "Hf vacancy"}, "method": {"name": "HSE06 supercell at one k-point, with the atoms held where r²SCAN left them after a search in PBEsol, and corrected for its size", "program": "VASP 6.6.1, with our DFT code for the band gap and the permittivities, and pydefect 0.10.1 for the correction"}, "notes": ["Charges from +2 to −4 were calculated, in a supercell of 80 atoms whose images lie 11.5 Å apart. There, at one mean-value k-point, away from Γ, VASP relaxed 57 defect structures with PBEsol, and then, with r²SCAN, the best at each charge that the defect held. A relaxation stops, often at its first step in the second functional, once it is predicted to gain under 4 meV more in the first or 8 meV in the second, and that gain is counted. One that runs out of steps may have up to 50 meV left. The size correction (after Kumagai and Oba) uses a static permittivity of 24 to 56 by axis.", "Only the nearest neighbours are listed, so longer bonds may be left out.", "In such a compound of Ti, HSE06's gap may be too wide as well as too narrow, and the levels' depths err with it.", "The remaining notes are on the crystal's structure and ground state.", "The gap in r²SCAN is typically 20 to 30% too narrow, by our tests."], "caution": "Some of these results are doubtful; see the notes after them.", "values": {"host_band_gap_eV": 4.05, "stable_charges": [1, -4], "further_charges_may_be_stable": true, "transition_levels": [{"charges": "+1/-4", "above_valence_band_eV": 1.15, "below_conduction_band_eV": 2.9}]}, "structure": {"cell": {"a": 5.75, "c": 4.173}, "sites": [["Ba", "2c", 0.5, 0, 0], ["Hf", "1a", 0, 0, 0.4912], ["Ti", "1b", 0.5, 0.5, 0.529], ["O", "1a", 0, 0, 0.9874], ["O", "1b", 0.5, 0.5, 0.9613], ["O", "4d", 0.257, 0.257, 0.4826]], "relaxed_in": "r²SCAN", "starting_structure": "a calculated one, made by putting other elements into a structure from the Materials Project or the Crystallography Open Database and relaxing it with the learned potential PET-OMat"}, "ground_state": {"method": "r²SCAN", "program": "our DFT code", "energy_above_hull_meV_per_atom": 2, "magnetic_order": "none"}, "notes_on_the_results": {"notes": ["VASP then ran HSE06 on eight of the defect's structures and on the perfect cell, with the atoms held. Those are the states that were stable in r²SCAN or might become so, and the hybrid hasn't tested any other charge. The valence-band top is the perfect cell's highest level, moved by r²SCAN's step from its k-point to the true top, and the gap of 4.1 eV is HSE06's by our DFT code. These values leave out spin–orbit coupling, which hardly changes the ground state's gap.", "As the Fermi level rises through the gap, the defect's charge goes from +1 to −4. (+1/−4) lies 1.15 eV above the valence-band top and 2.90 eV below the conduction-band bottom. It takes more than one electron at once (negative U), and there the charge 0 lies 0.07 eV higher, −1 lies 0.04 eV higher, −2 lies 0.57 eV higher and −3 lies 0.28 eV higher.", "Counting from the valence-band top, the study from r²SCAN's energies, in the same gap, has (+2/+1) at 0.38 eV; (+1/0) at 0.99 eV; (0/−4) at 1.12 eV.", "At a charge of −4, its 6 nearest O (at first 2.07 to 2.10 Å away) move about 0.2 Å outwards. At a charge of +1, with one unpaired electron and 91% of the atoms' spin on three O, one O atom nearby moves 1.7 Å, into the empty site, and then has 2 O at 1.34 to 1.39 Å.", "At a charge of 0, HSE06 leaves a force of 2.0 eV/Å, net of any in the perfect cell, on an atom of a localised state that misses being stable by 0.07 eV, so that state might gain up to some tenths of an eV by relaxing.", "At a charge of +2 at least one starting structure didn't settle, or rearranged the whole cell, and is left out. At a charge of −2 or above, the vacancy's holes can bond the anions around it in many ways. So further starting structures brought those anions together, or moved one towards the empty site. The most promising new structures, if any, were also relaxed in r²SCAN, and count where it finds them clearly lower. A still lower one isn't ruled out."], "on_the_method": {"known_error": "This sort of defect wasn't checked systematically, but donors' levels deeper than 0.1 eV were 0.3 eV from measured ones on average, and anion vacancies' 0.5 eV."}}, "run_times": {"this_property": ["Our DFT code, r²SCAN single point (10 atoms, 72 k-points): 6 s on 4 vCPUs (AMD EPYC 9R45).", "Our DFT code, HSE06 single point with band energies (10 atoms, 64 k-points, bands at 1 k-point): 40 s on 16 vCPUs (AMD EPYC).", "Our DFT code, r²SCAN single point with band energies (10 atoms, 175 k-points, bands at 4 k-points): 6 s on 4 vCPUs (AMD EPYC 9R45).", "Our DFT code, r²SCAN DFPT Γ-point phonons, permittivity and Born charges with their ground state (10 atoms, 175 k-points, further k-points of its own for the field's response): 68 s on 4 vCPUs (AMD EPYC 9R45).", "pydefect, finite-size charge corrections, 61 runs: 1 to 6 s each on 4 vCPUs, summing to 2.5 min.", "Its runs, timed or not, include those on the perfect crystal, and the semilocal search for the defect's structures."]}}